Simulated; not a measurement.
{"formula": "Ba2YHO3", "space_group": "P4/nmm", "property": "electric field gradients and quadrupole couplings", "method": {"name": "r²SCAN", "program": "dft", "known_error": "In our tests on 74 crystals, 83 quadrupole couplings of various elements lay typically 10% from the measured ones, and within 25% four times in five, though small ones can be far off."}, "notes": ["The gradients are for atoms at rest. Vzz is the tensor's principal value of largest size. A coupling is the size of eQVzz/h, for the isotope's tabulated quadrupole moment Q (Stone, IAEA, INDC(NDS)-0833, 2021). A site's number counts its element's sites in the structure's order.", "Our tests had no ²H. Where water or a CH₃, NH₃ or NH₄ group turns, a measured coupling is an average, and can be far smaller.", "The remaining notes are on the crystal's structure and ground state.", "The gap in r²SCAN is typically 20 to 30% too narrow, by our tests."], "values": {"sites": {"Ba1": {"Vzz_1e21_V_per_m2": -12.4, "asymmetry": 0.0, "isotope": "137Ba", "quadrupole_coupling_size_MHz": 71.0, "highest_NQR_line_MHz": 35.5}, "Ba2": {"Vzz_1e21_V_per_m2": -4.43, "asymmetry": 0.0, "isotope": "137Ba", "quadrupole_coupling_size_MHz": 25.3, "highest_NQR_line_MHz": 12.6}, "Y": {"Vzz_1e21_V_per_m2": 11.5, "asymmetry": 0.0}, "O1": {"Vzz_1e21_V_per_m2": -4.12, "asymmetry": 0.0, "Vzz_axis": "along c (towards a neighbouring Y)", "isotope": "17O", "quadrupole_coupling_size_MHz": 2.55, "highest_NQR_line_MHz": 0.765}, "O2": {"Vzz_1e21_V_per_m2": -3.02, "asymmetry": 0.44, "Vzz_axis": "at right angles to c (towards a neighbouring Y)", "isotope": "17O", "quadrupole_coupling_size_MHz": 1.87, "highest_NQR_line_MHz": 0.541}, "H": {"Vzz_1e21_V_per_m2": 0.143, "asymmetry": 0.0, "isotope": "2H", "quadrupole_coupling_size_MHz": 0.0099, "highest_NQR_line_MHz": 0.0074}}}, "structure": {"origin_choice": 2, "cell": {"a": 4.371, "c": 13.874}, "sites": [["Ba", "2c", 0.25, 0.25, 0.1004], ["Ba", "2c", 0.25, 0.25, 0.375], ["Y", "2c", 0.25, 0.25, 0.7638], ["O", "2c", 0.25, 0.25, 0.9204], ["O", "4f", 0.75, 0.25, 0.2599], ["H", "2c", 0.25, 0.25, 0.5781]], "relaxed_in": "r²SCAN", "starting_structure": "a guess, made by putting other elements into another crystal's structure, and relaxing or resizing it with learned potentials"}, "ground_state": {"method": "r²SCAN", "program": "dft", "energy_above_hull_meV_per_atom": 0, "magnetic_order": "none"}, "notes_on_the_results": {"notes": ["By Löwdin's projections, O1's p orbital along the axis of Vzz holds 1.69 electrons, and the two across it 1.65 each on average; O2's p orbital along the axis of Vzz holds 1.69 electrons, and the two across it 1.66 each on average. These counts move charge from anions to cations, so they compare only between sites with like neighbours, and to about 0.03 electron. In our tests an imbalance of under 0.2 electron followed the gradient poorly."]}, "run_times": {"this_property": ["r²SCAN single point with electric field gradients (14 atoms, 144 k-points): 19 s on 4 vCPUs (Intel Xeon).", "r²SCAN single point (14 atoms, 144 k-points): 30 s on 4 vCPUs (Intel Xeon).", "Together these used 3.3 vCPU-minutes."]}}